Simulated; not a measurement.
{"formula": "NaAl(CO3)(OH)2", "space_group": "Imma", "property": "phonon spectrum", "method": {"name": "harmonic phonons by finite displacements in r²SCAN", "program": "The DFT code for the forces and phonopy 4.13 for the interpolation, with our own scripts for the force constants and sums", "known_error": "In our tests of r²SCAN on insulators without moments, the highest optical frequency at Γ, without any longitudinal shift, was typically 1.3% from the measured one (91 crystals) and the entropy at 298 K 1.2% (62), with nine in ten within about 6 and 4%, but one soft polar mode was 30% too low."}, "notes": ["The force constants are from frozen waves at 5 distinct wavevectors, on a superlattice that is at least 11 Å across.", "The LO–TO splitting is from Born charges and ε∞ found by perturbation theory with r²SCAN.", "The optical frequencies at Γ are without the shift of the longitudinal modes.", "The sums over the modes are given whether or not the crystal survives to each temperature, and leave out anharmonicity and thermal expansion.", "An instability between the calculated wavevectors could be missed, as could a weak one to a uniform strain.", "The Debye temperature is that of a Debye spectrum with the same mean frequency, and can lie far from the usual one, which rests on the sound waves.", "The dispersion's lines are in the reciprocal axes of the conventional cell, and run from Γ up to the wave that doubles the primitive cell. A point with * is interpolated, which is least sure for the lowest branches, and can make a real mode imaginary. At ζ = 0 the longitudinal modes have their shift for that direction.", "Wavevectors q are in the reciprocal axes of the conventional cell.", "The remaining notes are on the crystal's structure and ground state.", "The gap in r²SCAN is typically 20 to 30% too narrow, by our tests."], "values": {"has_imaginary_modes": false, "highest_frequency_cm-1": 3470, "optical_frequencies_at_gamma_cm-1": [98, 136, 145, 146, 153, 171, 192, 193, 205, 205, 223, 237, 247, 267, 277, 291, 306, 328, 348, 361, 366, 391, 391, 401, 452, 479, 505, 519, 554, 555, 596, 685, 688, 728, 729, 745, 752, 832, 836, 901, 916, 954, 969, 977, 985, 1053, 1084, 1101, 1102, 1374, 1404, 1528, 1551, 3372, 3384, 3428, 3432], "highest_longitudinal_frequency_at_gamma_cm-1": 3470, "frequencies_at_zone_boundary_cm-1": {"q = (0, 1/2, 1/2)": [50, 58, 107, 120, 140, 145, 152, 162, 177, 180, 186, 206, 215, 233, 234, 240, 281, 294, 295, 302, 328, 348, 357, 382, 391, 393, 394, 453, 483, 502, 519, 553, 556, 588, 681, 722, 726, 736, 746, 750, 840, 842, 924, 944, 951, 958, 962, 967, 1058, 1079, 1104, 1105, 1387, 1390, 1559, 1563, 3380, 3408, 3434, 3457], "q = (0, 0, 1)": [52, 74, 76, 136, 151, 151, 158, 167, 171, 174, 177, 187, 204, 218, 241, 243, 291, 298, 299, 300, 326, 348, 352, 376, 392, 393, 401, 452, 469, 521, 524, 554, 556, 589, 675, 686, 725, 747, 748, 749, 836, 839, 892, 917, 953, 975, 990, 1005, 1053, 1084, 1106, 1109, 1377, 1401, 1533, 1646, 3371, 3384, 3449, 3465], "q = (1/2, 0, 1/2)": [70, 100, 109, 112, 116, 153, 163, 173, 175, 196, 208, 214, 220, 221, 222, 237, 273, 283, 287, 300, 348, 358, 373, 373, 387, 398, 436, 445, 476, 476, 536, 567, 583, 586, 657, 658, 724, 730, 752, 754, 835, 836, 894, 914, 967, 982, 1017, 1017, 1053, 1058, 1102, 1105, 1399, 1452, 1523, 1583, 3376, 3377, 3434, 3442], "q = (1/2, 1/2, 0)": [103, 103, 120, 120, 134, 134, 171, 171, 195, 195, 206, 206, 220, 220, 233, 233, 278, 278, 294, 294, 350, 350, 377, 377, 390, 390, 437, 437, 476, 476, 546, 546, 586, 586, 655, 655, 725, 725, 751, 751, 840, 840, 930, 930, 947, 947, 1025, 1025, 1044, 1044, 1102, 1102, 1425, 1425, 1543, 1543, 3392, 3392, 3430, 3430]}, "dispersion_cm-1": {"(ζ, 0, 0)": {"ζ = 0": [0, 0, 0, 98, 136, 146, 153, 159, 171, 192, 195, 205, 205, 223, 237, 247, 267, 277, 291, 328, 337, 358, 361, 366, 391, 391, 401, 452, 479, 505, 519, 555, 596, 638, 685, 688, 728, 729, 745, 752, 832, 836, 901, 916, 954, 969, 985, 1002, 1053, 1084, 1101, 1102, 1374, 1491, 1528, 1551, 3372, 3384, 3428, 3432], "ζ = 1/2*": [74, 103, 104, 107, 126, 155, 164, 178, 179, 192, 200, 205, 223, 224, 228, 234, 274, 283, 283, 303, 342, 364, 371, 375, 389, 398, 432, 446, 475, 477, 539, 566, 583, 585, 657, 661, 723, 731, 748, 753, 835, 836, 894, 914, 968, 981, 1017, 1018, 1054, 1057, 1102, 1105, 1398, 1463, 1524, 1572, 3374, 3379, 3434, 3441], "ζ = 1": [52, 74, 76, 136, 151, 151, 158, 167, 171, 174, 177, 187, 204, 218, 241, 243, 291, 298, 299, 300, 326, 348, 352, 376, 392, 393, 401, 452, 469, 521, 524, 554, 556, 589, 675, 686, 725, 747, 748, 749, 836, 839, 892, 917, 953, 975, 990, 1005, 1053, 1084, 1106, 1109, 1377, 1401, 1533, 1646, 3371, 3384, 3449, 3465]}, "(0, ζ, 0)": {"ζ = 0": [0, 0, 0, 112, 136, 145, 146, 153, 171, 192, 193, 205, 222, 223, 240, 247, 267, 291, 300, 306, 328, 348, 366, 377, 391, 391, 401, 452, 479, 505, 519, 554, 555, 596, 688, 728, 729, 735, 745, 752, 832, 844, 907, 916, 954, 969, 977, 985, 1053, 1084, 1101, 1102, 1374, 1404, 1528, 1551, 3372, 3428, 3432, 3453], "ζ = 1/2*": [46, 66, 104, 119, 139, 144, 149, 158, 173, 179, 185, 217, 218, 233, 238, 241, 272, 295, 297, 303, 328, 347, 356, 382, 386, 393, 401, 451, 483, 500, 519, 554, 556, 588, 681, 719, 727, 737, 745, 752, 840, 844, 927, 938, 951, 957, 962, 967, 1058, 1079, 1103, 1107, 1387, 1390, 1539, 1573, 3379, 3410, 3434, 3458], "ζ = 1": [52, 74, 76, 136, 151, 151, 158, 167, 171, 174, 177, 187, 204, 218, 241, 243, 291, 298, 299, 300, 326, 348, 352, 376, 392, 393, 401, 452, 469, 521, 524, 554, 556, 589, 675, 686, 725, 747, 748, 749, 836, 839, 892, 917, 953, 975, 990, 1005, 1053, 1084, 1106, 1109, 1377, 1401, 1533, 1646, 3371, 3384, 3449, 3465]}, "(0, 0, ζ)": {"ζ = 0": [0, 0, 0, 98, 136, 145, 146, 153, 174, 192, 193, 205, 205, 223, 237, 263, 267, 277, 291, 306, 328, 348, 361, 366, 391, 391, 408, 452, 500, 519, 554, 555, 562, 596, 685, 689, 728, 731, 745, 752, 832, 836, 901, 916, 954, 977, 985, 1012, 1053, 1084, 1101, 1109, 1374, 1404, 1528, 1652, 3372, 3384, 3432, 3470], "ζ = 1/2*": [33, 56, 85, 115, 136, 147, 158, 161, 172, 173, 187, 188, 213, 225, 237, 249, 284, 291, 293, 304, 327, 349, 356, 372, 392, 392, 402, 452, 487, 520, 537, 554, 555, 594, 681, 686, 725, 741, 746, 750, 835, 836, 896, 917, 954, 976, 987, 1008, 1053, 1084, 1101, 1112, 1376, 1402, 1531, 1649, 3370, 3385, 3443, 3465], "ζ = 1": [52, 74, 76, 136, 151, 151, 158, 167, 171, 174, 177, 187, 204, 218, 241, 243, 291, 298, 299, 300, 326, 348, 352, 376, 392, 393, 401, 452, 469, 521, 524, 554, 556, 589, 675, 686, 725, 747, 748, 749, 836, 839, 892, 917, 953, 975, 990, 1005, 1053, 1084, 1106, 1109, 1377, 1401, 1533, 1646, 3371, 3384, 3449, 3465]}}, "density_of_states": {"bin_width_cm-1": 200, "percent_of_modes": [18, 25, 13, 11, 12, 8, 1, 5, 0, 0, 0, 0, 0, 0, 0, 0, 3, 4]}, "mean_frequency_cm-1": 763, "mean_frequency_by_element_cm-1": {"Na": 177, "Al": 433, "H": 1704, "C": 1017, "O": 519}, "debye_temperature_of_the_mean_frequency_K": 1463, "widest_gap_cm-1": 1718, "branch_groups": [{"branches": 40, "range_cm-1": [0, 754], "kinetic_energy_percent": {"O": 64, "Na": 15, "Al": 15}}, {"branches": 2, "range_cm-1": [832, 845], "kinetic_energy_percent": {"C": 70, "O": 18, "H": 12}}, {"branches": 8, "range_cm-1": [892, 1085], "kinetic_energy_percent": {"H": 89}}, {"branches": 2, "range_cm-1": [1101, 1112], "kinetic_energy_percent": {"O": 97}}, {"branches": 2, "range_cm-1": [1374, 1491], "kinetic_energy_percent": {"C": 71, "O": 28}}, {"branches": 2, "range_cm-1": [1523, 1652], "kinetic_energy_percent": {"C": 71, "O": 28}}, {"branches": 4, "range_cm-1": [3370, 3470], "kinetic_energy_percent": {"H": 94}}], "zero_point_energy_meV_per_atom": 141.9, "vibrational_free_energy_meV_per_atom": {"50 K": 142, "100 K": 141, "200 K": 135, "298 K": 124, "600 K": 64, "1000 K": -62}, "vibrational_entropy_J_per_K_mol_atoms": {"50 K": 0.7, "100 K": 3.0, "200 K": 8.3, "298 K": 13.1, "600 K": 24.7, "1000 K": 35.3}, "isochoric_heat_capacity_J_per_K_mol_atoms": {"50 K": 1.7, "100 K": 5.2, "200 K": 10.3, "298 K": 13.8, "600 K": 19.3, "1000 K": 21.8}, "isochoric_specific_heat_at_298_K_J_per_g_K": 0.956, "mean_on_site_force_constant_N_per_m": {"Na": 49, "Al": 364, "H": 253, "C": 912, "O": 425}, "rms_displacement_along_one_axis_at_298_K_Å": {"Na": 0.132, "Al": 0.085, "H": 0.146, "C": 0.09, "O": 0.102}, "rms_displacement_along_one_axis_at_0_K_Å": {"Na": 0.07, "Al": 0.047, "H": 0.125, "C": 0.052, "O": 0.059}, "rms_displacement_by_axis_at_298_K_Å": {"Na": {"a": 0.126, "b": 0.148, "c": 0.121}, "Al": {"a": 0.069, "b": 0.1, "c": 0.082}, "H": {"a": 0.156, "b": 0.132, "c": 0.149}, "C": {"a": 0.091, "b": 0.099, "c": 0.078}, "O": {"a": 0.096, "b": 0.118, "c": 0.09}}}, "measured": ["The measured standard entropy is 13.2 J/(K·mol of atoms), at 298.15 K (assessed by Robie and Hemingway, U.S. Geological Survey Bulletin 2131, 1995).", "The measured highest infrared-active phonon that isn't an LO mode is 3280 cm⁻¹, an O–H stretch, by infrared absorption, on a powder (Estep and Karr, The American Mineralogist, 1968).", "A measured entropy includes any share of the spins and of the conduction electrons, and what expansion adds, which a value at a fixed volume leaves out.", "A measured frequency includes anharmonicity, which a harmonic one leaves out, and a mode that the measurement doesn't see can lie higher.", "Measured: heat capacity 142.59 J/(mol K) (dawsonite, 298.15 K).", "Measured: heat capacity 142.59 J/(mol K), or 14.259 J/(K·mol of atoms) (dawsonite, 298.15 K).", "Measured: standard entropy 132 J/(mol K) (dawsonite, 298.15 K)."], "structure": {"cell": {"a": 5.578, "b": 6.729, "c": 10.381}, "sites": [["Na", "4a", 0, 0, 0], ["Al", "4c", 0.25, 0.25, 0.25], ["H", "8h", 0, 0.0503, 0.72], ["C", "4e", 0, 0.25, 0.4982], ["O", "4e", 0, 0.25, 0.6192], ["O", "8h", 0, 0.0676, 0.2246], ["O", "8i", 0.2018, 0.25, 0.4351]], "relaxed_in": "r²SCAN", "starting_structure": "a measured one from the Crystallography Open Database"}, "ground_state": {"method": "r²SCAN", "program": "dft", "energy_above_hull_meV_per_atom": 0, "magnetic_order": "none"}, "notes_on_the_results": {"notes": ["The zone's boundary is listed only where a wave doubles the cell. The softest mode there has 59% of its kinetic energy on O, 20% on Al and 11% on Na, and moves the atoms mostly along a."]}, "run_times": {"this_property": ["r²SCAN single point, 25 runs (20 atoms, 4×4×4 k-mesh): 13 to 21 s each on 4 vCPUs (AMD EPYC), summing to 7.0 min.", "r²SCAN single point, 64 runs (40 atoms, 32 k-points): 9 to 14 s each on 16 vCPUs (AMD EPYC), summing to 12 min.", "r²SCAN DFPT permittivity and Born charges with their ground state (20 atoms, 48 k-points, further k-points of its own for the field's response): 8 s on 16 vCPUs (AMD EPYC).", "phonopy, phonon spectrum and thermal properties from given force constants (20 atoms): 12 s on 4 vCPUs (AMD EPYC).", "phonopy, phonon density of states from given force constants (20 atoms): 6 s on 4 vCPUs (AMD EPYC).", "phonopy, phonon dispersion from given force constants (20 atoms): 1 s on 4 vCPUs (AMD EPYC).", "Together these used 3.7 vCPU-hours."]}}